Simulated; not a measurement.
{"formula": "La2(SeO4)3", "space_group": "R-3c", "property": "lattice thermal conductivity", "of": {"temperature_K": 600}, "method": {"name": "the phonons' Boltzmann equation by relaxation times, with three-phonon and isotope scattering, and wave-like tunnelling between branches, on forces from r²SCAN", "program": "The DFT code and phono3py 4.13, with our own scripts for the force constants", "known_error": "In our tests near 300 K, some in PBEsol, crystals that were too anharmonic for this method or had imaginary modes came out at 0.3 to 4 times the measured value."}, "notes": ["The crystal is taken as perfectly ordered, and any mixing of its elements on one kind of site, as in a solid solution, would usually lower the conductivity, and greatly if their masses differ widely.", "An element's sites are numbered in the order in which the structure lists them.", "Wavevectors q are in the reciprocal axes of the conventional cell.", "The remaining notes are on the crystal's structure and ground state.", "The gap in r²SCAN is typically 20 to 30% too narrow, by our tests."], "caution": "Some of these results are doubtful; see the notes after them.", "values": {"conductivity_W_per_m_K": null}, "structure": {"cell": {"a": 10.018, "c": 25.854}, "sites": [["La", "12c", 0, 0, 0.1426], ["Se", "18e", 0.2806, 0, 0.25], ["O", "36f", 0.0338, 0.2161, 0.9065], ["O", "36f", 0.0323, 0.2033, 0.1992]], "relaxed_in": "r²SCAN", "starting_structure": "a guess, made by putting other elements into another crystal's structure, and relaxing or resizing it with learned potentials"}, "ground_state": {"method": "r²SCAN", "program": "dft", "energy_above_hull_meV_per_atom": 31, "magnetic_order": "none"}, "notes_on_the_results": {"notes": ["The conductivity isn't settled, since the fitted force constants give imaginary phonons, among them one of 2i cm⁻¹ at q = (1/2, 0, 1/2) (in the Brillouin zone of R-3c), with 64% of its kinetic energy on O (36% on O2 and 27% on O1) and 28% on Se, which may be the fit's error or a real instability.", "With the imaginary modes simply left out, phono3py gives 1.1 W/(m K) at 600 K, as a mean over directions, with principal values from 1.0 to 1.1. That is by relaxation times and tunnelling, and without four-phonon scattering. It may be far off, and counts as no value. In our test in DFT, five real crystals with modes of up to 110i cm⁻¹ came out at 0.3 to 1.9 times their measured conductivities.", "In its harmonic spectrum, by frozen waves, a mode at Γ or on the zone's boundary is too soft, beside the calculation's noise, to be sure of its frequency or that it's real.", "The remaining notes are on the crystal's structure and ground state.", "The crystal lies 31 meV per atom above another structure of this formula, one built by analogy with a form of Pr₂S₃O₁₂, in space group C2/c."]}, "run_times": {"this_property": ["Drawing of randomly displaced supercells: 2 s on 4 vCPUs (AMD EPYC).", "r²SCAN single point, 48 runs: from 13 s (102 atoms, 2 k-points) to 73 s (170 atoms, 4 k-points) on 16 vCPUs (AMD EPYC), summing to 21 min.", "r²SCAN DFPT permittivity and Born charges with their ground state (34 atoms, 16 k-points, further k-points of its own for the field's response): 32 s on 16 vCPUs (AMD EPYC).", "phono3py, harmonic phonons, after a fit of force constants to given forces (34 atoms, 225 q-points): 1.8 min on 16 vCPUs (AMD EPYC).", "phono3py, phonon Boltzmann transport by relaxation times with three-phonon scattering, after a fit of force constants to given forces (34 atoms, 225 q-points): 6.5 min on 16 vCPUs (AMD EPYC).", "Together these used 8.1 vCPU-hours."]}}